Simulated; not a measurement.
{"formula": "Cr3B4", "space_group": "Immm", "property": "relaxed structure and ground state", "method": {"name": "optB86b-vdW", "program": "VASP 6.6.1", "in_general": "The crystal is relaxed with density functional theory in VASP, a plane-wave PAW code, using optB86b-vdW, a nonlocal van der Waals functional, with spin. DFT starts from a learned potential's guess (PET-MAD or PET-OMat) where that lies near the starting structure, and from the starting structure too where the guess goes far. A few collinear magnetic orders are tried wherever a moment survives, and the relaxation keeps the starting symmetry unless such an order lowers it. All this is at 0 K, for perfectly ordered crystals, without zero-point energy, spin–orbit coupling or a Hubbard U. VASP gives the energies, forces and stresses, and our own optimiser moves the atoms and the cell, with the stress corrected for the finite cutoff."}, "structure": {"cell": {"a": 2.932, "b": 2.909, "c": 12.994}, "sites": [["Cr", "2a", 0, 0, 0], ["Cr", "4j", 0.5, 0, 0.1862], ["B", "4i", 0, 0, 0.4336], ["B", "4j", 0.5, 0, 0.3598]], "relaxed_in": "optB86b-vdW", "starting_structure": "a measured one from the Crystallography Open Database", "before_relaxation": {"space_group": "Immm", "cell": {"a": 2.952, "b": 2.986, "c": 13.02}, "sites": [["Cr", "2a", 0, 0, 0], ["Cr", "4j", 0.5, 0, 0.1861], ["B", "4i", 0, 0, 0.4351], ["B", "4j", 0.5, 0, 0.3607]]}}, "values": {"volume_Å3_per_atom": 7.92, "density_g_per_cm3": 5.97, "formation_energy_eV_per_atom": -0.462, "band_gap_eV": 0.0, "magnetic_order": "none"}, "measured": ["Measured at an unlisted temperature: a = 2.952 Å, b = 2.986 Å and c = 13.020 Å (Acta Chemica Scandinavica, 1961; COD 1511725). The relaxed volume is 3.4% smaller. In the measured cell, the relaxed fractional coordinates put every atom within 0.02 Å of its measured place."], "notes_on_the_results": {"notes": ["Relaxed Cr₃B₄: space group Immm, 7 atoms in the primitive cell, 7.92 Å³ per atom, 5.97 g/cm³", "Neighbours: Cr1 has 12 B (8 at 2.24 and 4 at 2.33 Å) and 8 Cr (4 at 2.83, 2 at 2.91 and 2 at 2.93 Å). Cr2 has 7 B (2 at 2.13, 4 at 2.15 and 1 at 2.26 Å) and 10 Cr at 2.65 to 2.93 Å. B1 has 3 B (1 at 1.73 and 2 at 1.75 Å) and 6 Cr (2 at 2.13 and 4 at 2.24 Å). B2 has 2 B at 1.75 Å (114° apart) and 7 Cr (4 at 2.15, 1 at 2.26 and 2 at 2.33 Å).", "Formation energy: −0.462 eV per atom, from antiferromagnetic bcc Cr (space group Im-3m) and α-rhombohedral B (space group R-3m).", "Magnetism: no moments. No lower state came from starting with parallel or opposed spins.", "Band gap (optB86b-vdW): none, so it is a metal. The density of states at the Fermi level, averaged over about 0.1 eV, is 0.66 per eV per atom."]}, "run_times": {"this_calculation": ["VASP, optB86b-vdW single point, 23 runs: from 23 s (7 atoms, 480 k-points, light settings) to 6.0 min (14 atoms, 200 k-points, spin-polarised, light settings) on 16 vCPUs, summing to 59 min.", "The learned potential PET-OMat, finite-difference Hessian to precondition DFT's relaxation, 5 runs: from 9 s to 12 s (both of those: 7 atoms) on 4 vCPUs (AMD EPYC), summing to 53 s.", "VASP, optB86b-vdW relaxation, 5 runs: from 3.7 min (7 atoms, 800 k-points, 3 steps) to 39 min (14 atoms, 192 k-points, spin-polarised, 7 steps) on 16 vCPUs, summing to 91 min.", "VASP, optB86b-vdW single point with band energies (7 atoms, 800 k-points, bands at 327 k-points): 73 s on 16 vCPUs (AMD EPYC).", "Together these used 40 vCPU-hours."]}}